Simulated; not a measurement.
{"formula": "BiInSnO6", "space_group": "P4_2nm", "property": "orbital make-up of the electronic states", "method": {"name": "r²SCAN, with Löwdin's projections of the states", "program": "our DFT code", "known_error": "In our tests on 61 crystals, our DFT code and VASP agreed within 0.05 eV on a centre and 1 point on a share nine times in ten, but another choice of orbitals often changes a share by 10 to 60% of itself, and typically moves a centre by 0.1 eV, or by 0.3 for an early metal's d and 0.7 for a metal's p."}, "notes": ["Our DFT code projects the states on free atoms' orbitals, made orthogonal by Löwdin's method, and our own script averages over energy, so counts and shares are approximate.", "A shell's centre is the mean energy of the middle 80% of its filled states, over all its element's atoms, and its marks are the means around their 10% and 90% points. Its count includes its share of the bonds, so a formally empty shell has one too.", "What a shell has below the lowest energy that is counted, as in the 2s bands of N, O and F, is left out, so its count can be short.", "Energies are from the valence-band top, and states are counted down to −12 eV, or −17 for Bi 6s, In 5s and Sn 5s. A shell may have gaps between its marks, so its centre is a mean and needn't be a level. Weight in a distant band can pull a mark far out, and the centre too.", "The shares of the highest filled and the lowest empty state are means over any states that are degenerate with them. Those within 0.3 eV can differ, since a flatter band nearby can outweigh that state.", "The rest of the states lies in shells that aren't named, such as most elements' outer s, or in no orbital, as between the atoms.", "These states are calculated without spin–orbit coupling, which would split Bi 6p, In 5p and Sn 5p.", "The remaining notes are on the crystal's structure and ground state.", "The gap of an oxide of Zn, Cd, In or tetravalent Sn in r²SCAN is often half the real one."], "structure": {"cell": {"a": 4.859, "c": 9.838}, "sites": [["Bi", "2a", 0, 0, 0], ["In", "2a", 0, 0, 0.3329], ["Sn", "2a", 0, 0, 0.666], ["O", "4c", 0.1889, 0.1889, 0.8306], ["O", "4c", 0.1939, 0.1939, 0.5055], ["O", "4c", 0.1991, 0.1991, 0.1628]], "relaxed_in": "r²SCAN", "starting_structure": "a calculated one from the Alexandria database"}, "values": {"filled_shells": {"Bi 6s": {"electrons_per_atom": 1.0, "centre_eV": -8.99, "lower_mark_eV": -9.8, "upper_mark_eV": -7.3}, "Bi 6p": {"electrons_per_atom": 1.1, "centre_eV": -4.03, "lower_mark_eV": -5.6, "upper_mark_eV": -2.3}, "In 5s": {"electrons_per_atom": 0.5, "centre_eV": -5.06, "lower_mark_eV": -8.5, "upper_mark_eV": -3.2}, "In 5p": {"electrons_per_atom": 0.7, "centre_eV": -3.11, "lower_mark_eV": -4.9, "upper_mark_eV": -1.7}, "Sn 5s": {"electrons_per_atom": 0.6, "centre_eV": -6.32, "lower_mark_eV": -8.3, "upper_mark_eV": -4.3}, "Sn 5p": {"electrons_per_atom": 0.9, "centre_eV": -3.68, "lower_mark_eV": -5.2, "upper_mark_eV": -2.1}, "O 2p": {"electrons_per_atom": 5.0, "centre_eV": -2.18, "lower_mark_eV": -5.2, "upper_mark_eV": -0.6}}, "shares_within_0.3_eV_of_the_valence_band_top_percent": {"O 2p": 98, "the rest": 1}, "shares_within_0.3_eV_of_the_conduction_band_bottom_percent": {"O 2p": 31, "Bi 6s": 22, "Sn 5s": 13, "In 5s": 13, "the rest": 19}, "shares_of_the_highest_filled_state_percent": {"O 2p": 100}, "shares_of_the_lowest_empty_state_percent": {"O 2p": 24, "Bi 6s": 24, "In 5s": 16, "Sn 5s": 15, "the rest": 22}}, "ground_state": {"method": "r²SCAN", "program": "our DFT code", "energy_above_hull_meV_per_atom": 26, "magnetic_order": "none"}, "run_times": {"this_property": ["Our DFT code, r²SCAN single point with density of states (18 atoms, 108 k-points, 864-point k-mesh for the density of states): 31 s on 16 vCPUs (AMD EPYC)."]}}